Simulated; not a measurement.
{"formula": "Ba2Pt3CuGa4", "space_group": "P-4m2", "property": "orbital make-up of the electronic states", "method": {"name": "r²SCAN, with Löwdin's projections of the states", "program": "our DFT code", "known_error": "In our tests on 61 crystals, our DFT code and VASP agreed within 0.05 eV on a centre and 1 point on a share nine times in ten, but another choice of orbitals often changes a share by 10 to 60% of itself, and typically moves a centre by 0.1 eV, or by 0.3 for an early metal's d and 0.7 for a metal's p."}, "notes": ["Our DFT code projects the states on free atoms' orbitals, made orthogonal by Löwdin's method, and our own script averages over energy, so counts and shares are approximate.", "A shell's centre is the mean energy of the middle 80% of its filled states, over all its element's atoms, and its marks are the means around their 10% and 90% points. Its count includes its share of the bonds, so a formally empty shell has one too.", "Energies are from the Fermi level, and states are counted down to −12 eV, or −17 for Ba 5p, Ga 4s and Ga 4p. A shell may have gaps between its marks, so its centre is a mean and needn't be a level. Weight in a distant band can pull a mark far out, and the centre too.", "Densities of states are of both spins, and are converged to about 5%, except beside narrow peaks and in dips. Those at the Fermi level are averaged over about 0.1 eV, so beside a steep edge they take in its tail.", "The rest of the states lies in shells that aren't named, such as most elements' outer s, or in no orbital, as between the atoms. Most metals' empty p shells aren't projected on, so their neighbours' counts and shares take in part of that weight.", "The empty d shell of Ba is projected on for the shares, and not for the counts.", "The d shell of Ba is wide enough to take in part of the neighbours' states, so its weight at the Fermi level can be too high.", "These states are calculated without spin–orbit coupling, which would split Ba 5p and Pt 5d."], "structure": {"cell": {"a": 4.507, "c": 10.291}, "sites": [["Ba", "2g", 0, 0.5, 0.2457], ["Pt", "1a", 0, 0, 0], ["Pt", "2g", 0, 0.5, 0.6249], ["Cu", "1b", 0.5, 0.5, 0], ["Ga", "1c", 0.5, 0.5, 0.5], ["Ga", "1d", 0, 0, 0.5], ["Ga", "2g", 0, 0.5, 0.8846]], "relaxed_in": "r²SCAN", "starting_structure": "a calculated one from the Alexandria database"}, "values": {"filled_shells": {"Ba 5p": {"electrons_per_atom": 5.9, "centre_eV": -13.29, "lower_mark_eV": -13.5, "upper_mark_eV": -11.8}, "Pt 5d": {"electrons_per_atom": 9.1, "centre_eV": -3.32, "lower_mark_eV": -4.7, "upper_mark_eV": -2.0}, "Cu 3d": {"electrons_per_atom": 9.7, "centre_eV": -3.1, "lower_mark_eV": -3.8, "upper_mark_eV": -2.6}, "Ga 4s": {"electrons_per_atom": 1.4, "centre_eV": -6.33, "lower_mark_eV": -8.4, "upper_mark_eV": -1.3}, "Ga 4p": {"electrons_per_atom": 2.3, "centre_eV": -3.08, "lower_mark_eV": -7.6, "upper_mark_eV": -0.3}}, "states_at_the_fermi_level_per_eV_per_atom": 0.51, "mean_states_per_eV_per_atom_in_ranges_from_the_fermi_level": {"−1.5 to 0 eV": 0.4, "−0.3 to 0 eV": 0.49, "0 to 0.3 eV": 0.53, "0 to 1.5 eV": 0.47}, "shares_at_the_fermi_level_percent": {"Ga 4p": 47, "Ba 5d": 20, "Pt 5d": 16, "Ga 4s": 5, "Cu 3d": 2, "the rest": 9}, "states_at_the_fermi_level_per_eV_per_atom_of_its_element": {"Ba 5d": 0.51, "Pt 5d": 0.28, "Cu 3d": 0.11, "Ga 4s": 0.069, "Ga 4p": 0.6}}, "ground_state": {"method": "r²SCAN", "program": "our DFT code", "energy_above_hull_meV_per_atom": 48, "magnetic_order": "none"}, "notes_on_the_results": {"notes": ["Within 1.5 eV of the Fermi level the density of states, per eV and atom and averaged over about 0.1 eV, is highest (0.58) at +0.40 eV. Within 1.5 eV of the Fermi level it is lowest (0.26) at −1.15 eV."]}, "run_times": {"this_property": ["Our DFT code, r²SCAN single point with density of states, 2 runs (10 atoms, 256 k-points, 1,575-point k-mesh for the density of states): 40 to 49 s each on 16 vCPUs (AMD EPYC).", "Of these, the runs added for the analysis of the shells (methods run: r²SCAN) used 11 vCPU-minutes.", "Of these, the runs added for the analysis of the Fermi level (methods run: r²SCAN) used 13 vCPU-minutes.", "A calculation may also rest on runs that weren't added for it."]}}